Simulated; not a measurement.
{"formula": "WRu3", "space_group": "I4/mmm", "property": "orbital make-up of the electronic states", "method": {"name": "r²SCAN, with Löwdin's projections of the states", "program": "our DFT code", "known_error": "In our tests on 61 crystals, our DFT code and VASP agreed within 0.05 eV on a centre and 1 point on a share nine times in ten, but another choice of orbitals often changes a share by 10 to 60% of itself, and typically moves a centre by 0.1 eV, or by 0.3 for an early metal's d and 0.7 for a metal's p."}, "notes": ["Our DFT code projects the states on free atoms' orbitals, made orthogonal by Löwdin's method, and our own script averages over energy, so counts and shares are approximate.", "A shell's centre is the mean energy of the middle 80% of its filled states, over all its element's atoms, and its marks are the means around their 10% and 90% points. Its count includes its share of the bonds, so a formally empty shell has one too.", "Energies are from the Fermi level, and states are counted down to −12 eV, or −17 for W 5d. A shell may have gaps between its marks, so its centre is a mean and needn't be a level. Weight in a distant band can pull a mark far out, and the centre too.", "Densities of states are of both spins, and are converged to about 5%, except beside narrow peaks and in dips. Those at the Fermi level are averaged over about 0.1 eV, so beside a steep edge they take in its tail.", "The rest of the states lies in shells that aren't named, such as most elements' outer s, or in no orbital, as between the atoms. Most metals' empty p shells aren't projected on, so their neighbours' counts and shares take in part of that weight.", "These states are calculated without spin–orbit coupling, which would split W 5d."], "caution": "The crystal's structure or ground state is in some doubt; see the notes after the results.", "structure": {"cell": {"a": 3.829, "c": 15.378}, "sites": [["W", "4e", 0, 0, 0.1238], ["Ru", "4c", 0, 0.5, 0], ["Ru", "4d", 0, 0.5, 0.25], ["Ru", "4e", 0, 0, 0.374]], "relaxed_in": "r²SCAN", "starting_structure": "a calculated one from the Alexandria database"}, "values": {"filled_shells": {"W 5d": {"electrons_per_atom": 4.7, "centre_eV": -3.21, "lower_mark_eV": -5.5, "upper_mark_eV": -0.8}, "Ru 4d": {"electrons_per_atom": 7.2, "centre_eV": -2.95, "lower_mark_eV": -5.4, "upper_mark_eV": -0.7}}, "states_at_the_fermi_level_per_eV_per_atom": 0.77, "mean_states_per_eV_per_atom_in_ranges_from_the_fermi_level": {"−1.5 to 0 eV": 1.08, "−0.3 to 0 eV": 0.9, "0 to 0.3 eV": 0.78, "0 to 1.5 eV": 0.75}, "shares_at_the_fermi_level_percent": {"Ru 4d": 78, "W 5d": 13, "the rest": 9}, "states_at_the_fermi_level_per_eV_per_atom_of_its_element": {"W 5d": 0.41, "Ru 4d": 0.8}}, "ground_state": {"method": "r²SCAN", "program": "our DFT code", "energy_above_hull_meV_per_atom": 59, "magnetic_order": "none"}, "notes_on_the_results": {"notes": ["Within 1.5 eV of the Fermi level the density of states, per eV and atom and averaged over about 0.1 eV, is highest (1.23) at −0.50 eV. Within 1.5 eV of the Fermi level it is lowest (0.59) at +0.95 eV.", "The remaining notes are on the crystal's structure and ground state.", "The crystal lies 59 meV per atom above another structure of this formula, one from the Materials Project in space group P6_3/mmc."]}, "run_times": {"this_property": ["Our DFT code, r²SCAN single point with density of states (8 atoms, 10×10×10 k-mesh, 18×18×18 k-mesh for the density of states): 25 s on 16 vCPUs (AMD EPYC)."]}}